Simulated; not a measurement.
{"formula": "YCuGa6", "space_group": "P4/mmm", "property": "Bader charges", "method": {"name": "r²SCAN, with Bader's analysis of the density", "program": "our DFT code", "known_error": "In our tests on over 100 crystals, our DFT code's and VASP's mean charges of an element differed by 0.01 e in the median, and by about 0.3 e at most, in perchlorates, where our DFT code's match a calculation with all the electrons."}, "notes": ["Sites are numbered by element in the order of the structure's list, and are given only where an element's atoms differ by 0.05 e or more.", "A Bader charge is not an oxidation state: in a salt it's usually smaller, and in an alloy it also counts how the atoms share the space.", "Our own script averages the atoms' charges, and gives any maximum of the density on a bond between two like atoms of a non-metal or metalloid to those atoms.", "Electrons between the atoms, as in an electride, count as an atom's unless the density has a maximum there."], "structure": {"cell": {"a": 4.346, "c": 7.551}, "sites": [["Y", "1a", 0, 0, 0], ["Cu", "1b", 0, 0, 0.5], ["Ga", "2h", 0.5, 0.5, 0.1567], ["Ga", "4i", 0, 0.5, 0.3302]], "relaxed_in": "r²SCAN", "starting_structure": "a calculated one from the Alexandria database"}, "values": {"mean_charges_e": {"Y": 1.67, "Cu": -0.38, "Ga": -0.21}, "charges_of_unlike_sites_e": {"Ga1": -0.52, "Ga2": -0.06}, "mean_basin_volumes_Å3": {"Y": 17.4, "Cu": 14.5, "Ga": 18.5}}, "ground_state": {"method": "r²SCAN", "program": "our DFT code", "energy_above_hull_meV_per_atom": 23, "magnetic_order": "none"}, "run_times": {"this_property": ["Our DFT code, r²SCAN single point with Bader charges (8 atoms, 640 k-points): 22 s on 4 vCPUs (AMD EPYC)."]}}